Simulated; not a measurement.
{"film": "amorphous SiO₂ of low density", "gas": "CO", "method": "Plane-wave PAW DFT in VASP 6.6.1, at Γ, in fixed periodic cells with one neutral molecule or atom of the gas. The learned potential PET-MAD-S 1.6, with D3, proposed the sites and paths, and chose the optimiser's steps. Any structure here was then relaxed on r²SCAN+rVV10's own forces, with a cutoff of 400 eV and VASP's standard PAW datasets for most non-metals. Those settings also gave the vibrations, and leave multiple bonds such as N₂'s about 1% too long. Energies are single points at those structures, with more accurate datasets and a cutoff of 600 eV, in r²SCAN+rVV10, rev-vdW-DF2, PBE0-D3(BJ) and r²SCAN. The last lacks long-range dispersion, and any of them may prefer another site or path than the first's. Spin is assumed to be absent. Energies have no zero-point or thermal term, unless they say so.", "cells": "The film is modelled by 5 periodic cells, with no surface, which were chosen from 12 for a low energy and a wide gap. Each was built from chosen groups, with no dangling bond, by Wooten, Winer and Weaire's bond switching on our own rough springs, at a chosen 1.8 g/cm³, so its chemistry is assumed, and a deposited film has more defects. The learned potential PET-MAD-S 1.6 then relaxed each, with or without a brief anneal, and kept whichever of 60 or more local disturbances lowered it, and r²SCAN+rVV10 relaxed it to zero stress. This case tried 5 of them, with their atoms relaxed again in VASP.", "check_against_measurements": "This case has no verdict of its own. r²SCAN+rVV10's medians, with zero-point energy, were compared with measurements by marks that were set beforehand. For He, Ne, H₂, O₂, Ar and N₂ in plain, melt-quenched amorphous SiO₂ they're 0.07 eV from silica glass's heats of solution on average, and five bind too strongly. That passes the mark of 0.1 eV, but is 64% of their mean size, so it shows little more than that they're small. SiO₂ of ordinary density that was built by bond switching does the same.", "known_errors": "These are in r²SCAN+rVV10, with percentages of the values' mean size. A case's cells scatter by 0.12 eV (33%) on average, as a standard deviation, so a median of five is itself rough. In cells of 22 films, nearly all of light elements, eight k-points, relaxing at the final settings, or single points in a second code (our DFT code) each moved the value by at most 0.006 eV (under 2%) on average, as did eight copies of the cell with one molecule, in the learned potential. A harder search from another seed found a site more than 0.05 eV lower in 1 of 30 cells, by 0.38 eV (57% of that one).", "film_alone": {"atoms_in_a_cell": {"Si": 36, "O": 72}, "density_g_per_cm3": 1.95, "median_gap_at_Γ_eV": {"r²SCAN+rVV10": 6.31, "rev-vdW-DF2": 5.48, "PBE0-D3(BJ)": 8.24, "r²SCAN": 6.42}}, "definitions": "A cell's energy of solution is that of moving one molecule or atom from the vacuum to the lowest site found in that cell, and is negative where it binds. The gas has to stay whole, with no new covalent bond, though it may bind to a metal's ion, and H₂O, NH₃, HF and H₂ to any cation. The potential relaxed it from dozens of starts in each cell, and r²SCAN+rVV10 from the lowest few of those. A real film also has rare sites that cells so small lack, which could hold the first of a gas more tightly. The gas's vibrations are harmonic, with the film held. One whose force constant is negative or under 0.05 eV/Å² is listed as soft, and is raised to that wherever it's used. The film's strain energy is that of its atoms as they stand, with the gas taken away, minus the relaxed film's. Two of the film's atoms count as bonded up to 0.33 Å beyond their covalent radii's sum, but not a metal to a metal, Si or Ge, nor two cations that only share an edge. A bond is listed as broken or made only if their distance also changes by more than 0.5 Å.", "cells_with_a_value": 5, "free_gas_in_r²SCAN+rVV10": {"bonds_Å": [1.135], "wavenumbers_per_cm": [2190]}, "median_energy_of_solution_eV": {"r²SCAN+rVV10": -0.29, "rev-vdW-DF2": -0.27, "PBE0-D3(BJ)": -0.32, "r²SCAN": -0.12}, "methods_with_dispersion_agree": {"on_the_sign": true, "spread_eV": 0.05, "as_a_percent_of_r²SCAN+rVV10's": 17}, "r²SCAN+rVV10's_median_with_the_gas's_zero-point_energy_eV": -0.27, "by_cell": {"cell 1": {"energy_above_the_free_gas_eV": {"r²SCAN+rVV10": -0.32, "rev-vdW-DF2": -0.3, "PBE0-D3(BJ)": -0.34, "r²SCAN": -0.12}, "r²SCAN+rVV10": {"zero-point_energy_above_the_free_gas's_eV": 0.02, "gas's_wavenumbers_per_cm": [40, 50, 60, 80, 140, 2180], "gas's_bonds_Å": [1.136], "nearest_contacts_Å": "C···O 3.21, C···O 3.25, O···O 3.29, C···O 3.29, C···O 3.30, C···O 3.46", "gas's_Bader_charge": 0.01, "from_its_centre_to_the_untouched_film's_nearest_atom_Å": 3.31, "film's_largest_move_Å": "O 0.03", "film's_strain_energy_eV": 0.0, "film's_bonds_changed": "none", "gas's_atoms_from_its_centre_Å": "O -0.08 -0.30 -0.37; C 0.10 0.40 0.50", "film's_atoms_within_4_Å_of_that_centre": "O 3.30 -0.21 -0.10; O -1.79 -1.21 2.52; O -2.61 2.20 0.41; O -1.22 2.88 -1.53; O -2.42 0.54 -2.53; O 2.91 1.69 1.65; O 1.81 -2.93 1.52; O 0.66 -1.56 3.49; O 2.89 0.52 -2.57; Si -1.84 3.50 -0.18; Si -0.80 -0.93 3.77; Si -1.95 2.10 -2.75"}}, "cell 2": {"energy_above_the_free_gas_eV": {"r²SCAN+rVV10": -0.29, "rev-vdW-DF2": -0.27, "PBE0-D3(BJ)": -0.32, "r²SCAN": -0.12}, "r²SCAN+rVV10": {"zero-point_energy_above_the_free_gas's_eV": 0.02, "gas's_wavenumbers_per_cm": [30, 40, 50, 100, 150, 2190], "gas's_bonds_Å": [1.135], "nearest_contacts_Å": "C···O 3.10, C···O 3.31, O···O 3.33, C···O 3.34, O···O 3.40, C···O 3.42", "gas's_Bader_charge": 0.0, "from_its_centre_to_the_untouched_film's_nearest_atom_Å": 3.34, "film's_largest_move_Å": "O 0.12", "film's_strain_energy_eV": 0.0, "film's_bonds_changed": "none", "gas's_atoms_from_its_centre_Å": "O 0.08 0.48 -0.04; C -0.11 -0.64 0.05", "film's_atoms_within_4_Å_of_that_centre": "O 1.67 -2.00 -2.09; O 3.42 1.17 -0.08; O 0.20 2.95 2.19; O -3.46 -1.30 0.29; O 2.12 -3.12 0.23; O -1.93 -2.67 1.93; O 0.72 -2.85 2.58"}}, "cell 3": {"energy_above_the_free_gas_eV": {"r²SCAN+rVV10": -0.29, "rev-vdW-DF2": -0.26, "PBE0-D3(BJ)": -0.3, "r²SCAN": -0.08}, "r²SCAN+rVV10": {"zero-point_energy_above_the_free_gas's_eV": 0.03, "gas's_wavenumbers_per_cm": [50, 60, 90, 100, 130, 2180], "gas's_bonds_Å": [1.137], "nearest_contacts_Å": "C···O 3.00, O···O 3.15, O···O 3.26, O···O 3.27, C···O 3.30, C···O 3.35", "gas's_Bader_charge": 0.0, "from_its_centre_to_the_untouched_film's_nearest_atom_Å": 3.02, "film's_largest_move_Å": "O 0.02", "film's_strain_energy_eV": 0.0, "film's_bonds_changed": "none", "gas's_atoms_from_its_centre_Å": "O 0.10 0.48 0.00; C -0.13 -0.64 0.00", "film's_atoms_within_4_Å_of_that_centre": "O -0.62 -0.38 -2.96; O 2.02 -0.01 2.45; O -2.84 0.51 -1.76; O -3.35 0.32 0.78; O -2.38 2.59 -0.25; O 3.49 -0.67 0.30; O 2.99 1.82 0.74; Si 3.24 0.42 1.49; Si -1.87 0.65 -3.03; Si -3.38 1.34 -0.47; O 1.23 -3.63 -0.08; O -0.11 3.74 -1.26; O -0.94 -3.59 1.34"}}, "cell 4": {"energy_above_the_free_gas_eV": {"r²SCAN+rVV10": -0.27, "rev-vdW-DF2": -0.23, "PBE0-D3(BJ)": -0.27, "r²SCAN": -0.07}, "r²SCAN+rVV10": {"zero-point_energy_above_the_free_gas's_eV": 0.03, "gas's_wavenumbers_per_cm": [40, 70, 80, 90, 180, 2180], "gas's_bonds_Å": [1.136], "nearest_contacts_Å": "C···O 2.93, C···O 3.07, C···O 3.08, O···O 3.25, O···O 3.29, O···O 3.34", "gas's_Bader_charge": 0.0, "from_its_centre_to_the_untouched_film's_nearest_atom_Å": 3.05, "film's_largest_move_Å": "O 0.07", "film's_strain_energy_eV": 0.01, "film's_bonds_changed": "none", "gas's_atoms_from_its_centre_Å": "O -0.18 0.43 -0.16; C 0.24 -0.57 0.21", "film's_atoms_within_4_Å_of_that_centre": "O -2.05 -2.31 -0.37; O 2.05 0.93 2.19; O 3.12 0.35 -0.33; O -3.31 -0.20 0.47; Si 3.32 0.92 1.17; Si -3.13 -1.78 0.69; O -1.61 2.65 2.05; O 0.30 3.01 -2.22; O -1.59 3.38 -0.53; O 2.41 1.48 -2.64; O -2.59 -2.06 2.19"}}, "cell 5": {"energy_above_the_free_gas_eV": {"r²SCAN+rVV10": -0.31, "rev-vdW-DF2": -0.28, "PBE0-D3(BJ)": -0.32, "r²SCAN": -0.12}, "r²SCAN+rVV10": {"zero-point_energy_above_the_free_gas's_eV": 0.02, "gas's_wavenumbers_per_cm": [30, 60, 60, 90, 120, 2190], "gas's_bonds_Å": [1.136], "nearest_contacts_Å": "C···O 3.23, C···O 3.29, C···O 3.33, O···O 3.40, O···O 3.42, C···O 3.46", "gas's_Bader_charge": 0.0, "from_its_centre_to_the_untouched_film's_nearest_atom_Å": 3.28, "film's_largest_move_Å": "O 0.02", "film's_strain_energy_eV": 0.0, "film's_bonds_changed": "none", "gas's_atoms_from_its_centre_Å": "O 0.42 -0.14 -0.20; C -0.56 0.19 0.26", "film's_atoms_within_4_Å_of_that_centre": "O -1.14 1.95 -2.39; O -0.06 -2.33 2.38; O 0.40 0.07 3.41; O -1.25 -0.55 -3.15; Si -0.79 0.93 -3.59; Si 0.91 -1.48 3.38; O 2.16 -1.06 -2.97; O -3.71 -1.27 0.03; O 0.09 3.92 0.32; O -2.02 3.00 1.66"}}}, "run_times": ["r²SCAN+rVV10 relaxation and vibrations of the free gas, in VASP (2 atoms): 667 s on 16 vCPUs (AMD EPYC).", "single points in r²SCAN+rVV10, then rev-vdW-DF2, then r²SCAN, then PBE0-D3(BJ), in VASP, 16 runs (2 to 110 atoms): 187 to 2,668 s each on 16 vCPUs (AMD EPYC, Intel Xeon).", "r²SCAN+rVV10 relaxation of the film alone, in VASP, 6 runs (108 atoms): 182 to 803 s each on 16 vCPUs (AMD EPYC, Intel Xeon).", "the search for sites and paths with the learned potential PET-MAD-S 1.6, 5 runs (110 atoms): 1,970 to 5,499 s each on 16 vCPUs (AMD EPYC).", "r²SCAN+rVV10 relaxation of the gas at a site, in VASP, 20 runs (110 atoms): 277 to 785 s each on 16 vCPUs (AMD EPYC, Intel Xeon).", "r²SCAN+rVV10 search for the saddle at a top, in VASP, 30 runs (110 atoms): 478 to 2,873 s each on 16 vCPUs (AMD EPYC, Intel Xeon).", "r²SCAN+rVV10 relaxations from both sides of the highest top, in VASP, 5 runs (110 atoms): 1,032 to 1,961 s each on 16 vCPUs (AMD EPYC, Intel Xeon).", "single points in r²SCAN+rVV10, in VASP, 10 runs (108 atoms): 289 to 492 s each on 16 vCPUs (AMD EPYC, Intel Xeon).", "r²SCAN+rVV10 vibrations of the gas in the held film, in VASP, 10 runs (110 atoms): 592 to 1,130 s each on 16 vCPUs (AMD EPYC, Intel Xeon)."]}